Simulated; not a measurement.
{"formula": "C10H8CaF4O6", "space_group": "C2/c", "property": "Bader charges", "method": {"name": "r²SCAN+rVV10, with Bader's analysis of the density", "program": "our DFT code", "known_error": "In our tests on over 100 crystals, our DFT code's and VASP's mean charges of an element differed by 0.01 e in the median, and by about 0.3 e at most, in perchlorates, where our DFT code's match a calculation with all the electrons."}, "notes": ["Sites are numbered by element in the order of the structure's list, and are given only where an element's atoms differ by 0.05 e or more.", "A Bader charge is not an oxidation state: in a salt it's usually smaller, and in an alloy it also counts how the atoms share the space.", "Our own script averages the atoms' charges, and gives any maximum of the density on a bond between two like atoms of a non-metal or metalloid to those atoms.", "The remaining notes are on the crystal's structure and ground state.", "The gap in r²SCAN+rVV10 is typically 20 to 30% too narrow, by our tests."], "caution": "The crystal's structure or ground state is in some doubt; see the notes after the results.", "values": {"mean_charges_e": {"Ca": 1.67, "H": 0.18, "C": 0.71, "O": -1.26, "F": -0.67}, "charges_of_unlike_sites_e": {"H1": 0.64, "H2": 0.02, "H3": 0.03, "H4": 0.03, "C1": 0.61, "C2": 1.79, "C3": 0.6, "C4": 0.05, "C5": 0.5, "O1": -1.3, "O2": -1.27, "O3": -1.2}, "mean_basin_volumes_Å3": {"Ca": 11.6, "H": 6.1, "C": 8.4, "O": 15.4, "F": 15.6}}, "structure": {"cell": {"a": 10.352, "b": 17.666, "c": 7.601, "beta": 100.83}, "sites": [["Ca", "4e", 0, 0.0305, 0.25], ["H", "8f", 0.1786, 0.1012, 0.5351], ["H", "8f", 0.1362, 0.4555, 0.5096], ["H", "8f", 0.126, 0.3596, 0.5783], ["H", "8f", 0.1792, 0.4317, 0.7402], ["C", "8f", 0.129, 0.2287, 1.0338], ["C", "8f", 0.1461, 0.0998, 0.8976], ["C", "8f", 0.179, 0.2999, 0.0833], ["C", "8f", 0.1993, 0.1772, 0.9499], ["C", "8f", 0.1818, 0.4123, 0.6048], ["O", "8f", 0.0922, 0.0638, 0.0066], ["O", "8f", 0.1564, 0.0743, 0.7469], ["O", "8f", 0.1841, 0.0992, 0.4078], ["F", "8f", 0.0094, 0.2114, 1.0626], ["F", "8f", 0.1056, 0.3474, 0.1592]], "relaxed_in": "r²SCAN+rVV10", "starting_structure": "a measured one from the Crystallography Open Database"}, "ground_state": {"method": "r²SCAN+rVV10", "program": "our DFT code", "energy_above_hull_meV_per_atom": 318, "magnetic_order": "none"}, "notes_on_the_results": {"notes": ["The basins leave out 12% of the cell, where the density is under 0.001 electrons per bohr³.", "The remaining notes are on the crystal's structure and ground state.", "The crystal's relaxation moved far from the starting structure.", "Its volume ends 8% smaller than in the measured structure from which it began."]}, "run_times": {"this_property": ["Our DFT code, r²SCAN+rVV10 single point with Bader charges (58 atoms, 75 k-points): 37 s on 16 vCPUs (AMD EPYC)."]}}